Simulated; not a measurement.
{"material": "amorphous Zn₅₁Ga₄₉ oxide", "nominal_atomic_percent": {"Ga": 21.83, "O": 55.46, "Zn": 22.72}, "how_its_cells_were_made": "The learned potential PET-MAD-S 1.6 cooled 6 melts of about 101 atoms (starting temperature 2600 to 3300 K) at 58 to 72 K/ps, with its pressure corrected to DFT's, to 45% of their starting temperature, and then to 300 K in a few ps. VASP, in r²SCAN+rVV10 without spin, then relaxed each glass's atoms and volume at 0 K. Springs kept the hot anions from pairing. So fast a quench leaves more disorder than a real glass has, and the composition may really crystallise or unmix.", "cell": "Number 5 of 6. One cell's values scatter about the glass's.", "atoms_in_the_cell": {"Ga": 22, "O": 56, "Zn": 23}, "structure": {"method": "A learned potential's quench, last relaxed in r²SCAN+rVV10 by our DFT code.", "cubic_cell_side_angstrom": 10.678, "positions_angstrom": {"Ga": [[3.67, 3.32, 6.33], [4.59, 6.8, 9.83], [3.24, 9.26, 4.73], [8.87, 4.38, 5.5], [0.07, 5.36, 3.19], [4.87, 7.29, 2.33], [2.09, 6.65, 1.18], [10.67, 10.64, 9.26], [1.47, 2.49, 4.0], [5.79, 4.34, 1.65], [4.78, 8.51, 7.14], [0.52, 10.32, 4.23], [4.72, 3.57, 9.56], [8.07, 10.06, 2.77], [10.43, 8.14, 2.04], [8.51, 2.91, 3.0], [8.62, 6.71, 10.39], [3.25, 4.87, 3.6], [6.67, 1.19, 0.98], [7.79, 0.89, 8.75], [2.03, 4.95, 8.94], [3.67, 2.08, 1.58]], "O": [[8.5, 2.67, 4.9], [8.33, 1.28, 1.93], [6.8, 3.49, 3.0], [2.66, 6.36, 10.11], [4.74, 9.02, 8.9], [3.2, 6.47, 2.63], [9.63, 7.63, 6.75], [5.08, 5.15, 10.57], [3.4, 4.0, 8.1], [10.17, 6.62, 9.43], [1.56, 6.23, 7.71], [3.39, 2.7, 10.52], [10.06, 3.38, 2.14], [6.15, 3.45, 8.46], [6.16, 2.92, 0.41], [8.38, 4.95, 0.17], [6.12, 6.01, 2.47], [5.2, 1.24, 2.3], [3.81, 4.9, 5.34], [6.62, 8.19, 6.63], [4.12, 3.79, 2.42], [1.46, 4.38, 3.91], [8.87, 7.46, 1.37], [4.81, 7.93, 0.61], [8.96, 10.11, 8.77], [1.23, 8.29, 0.89], [2.06, 9.69, 3.3], [8.83, 2.3, 9.26], [4.73, 10.0, 5.79], [1.74, 10.02, 5.77], [7.14, 0.24, 4.19], [7.25, 1.1, 7.0], [0.76, 3.82, 9.63], [6.4, 0.46, 9.89], [0.62, 5.65, 1.45], [0.09, 7.25, 3.64], [3.78, 1.16, 7.97], [0.62, 0.62, 0.22], [2.06, 1.82, 2.38], [7.38, 4.92, 6.39], [7.8, 8.35, 3.77], [9.79, 9.94, 5.45], [3.59, 0.09, 0.65], [7.33, 7.57, 9.39], [9.98, 9.86, 2.6], [4.73, 6.58, 7.97], [1.08, 9.33, 8.59], [10.17, 4.29, 6.77], [6.78, 9.88, 1.42], [9.04, 5.25, 3.89], [4.76, 8.76, 3.44], [2.31, 2.3, 5.64], [5.2, 2.47, 5.68], [3.52, 7.85, 5.9], [0.02, 1.4, 3.95], [0.74, 1.37, 8.24]], "Zn": [[1.93, 10.15, 1.37], [7.89, 6.58, 2.87], [1.12, 7.66, 9.43], [10.26, 2.96, 8.12], [8.56, 0.77, 5.48], [8.21, 8.48, 7.84], [3.12, 6.17, 6.61], [6.33, 9.18, 4.83], [4.17, 0.09, 9.5], [2.16, 0.8, 6.97], [10.22, 4.35, 0.41], [6.36, 9.05, 10.29], [7.52, 3.68, 9.78], [5.98, 1.96, 3.95], [6.46, 6.26, 7.22], [4.82, 10.0, 1.96], [1.73, 2.05, 9.88], [0.36, 9.04, 6.82], [6.74, 3.12, 6.69], [10.49, 1.4, 1.84], [10.27, 6.01, 7.58], [5.28, 0.82, 6.82], [9.34, 8.0, 4.88]]}}, "density": {"method": "The volume that VASP's r²SCAN+rVV10 gave after the learned potential's quench.", "known_error": "It was 4% from the measured density (root mean square) in 45 oxide glasses and dense films.", "g_per_cm3": 5.37}, "thermal_conductivity": {"method": "Calculated by the harmonic theory of Allen and Feldman, in r²SCAN+rVV10 without spin, by our plane-wave PAW DFT code. That relaxed the cell's atoms again at its volume, to 0.003 eV/Å, and found its force constants by perturbation theory, at 500 eV and Γ. They were interpolated to 4×4×4 wavevectors, with the long-ranged forces of the Born charges. A mode's diffusivity sums its couplings to the others by the heat flux, and we gave that sum's delta function a Gaussian's standard deviation of 1 meV, which is four spacings of the lower half of the modes. The modes have Bose–Einstein statistics, and the structure is frozen at every temperature. Anharmonicity, the long free paths of sound waves, any electrons' heat and a film's interfaces are left out.", "known_error": "It usually reads low, and it failed its check on films. For about 55 bulk oxide glasses at room temperature, it gave a median 0.8 of the measured value, and 0.65 to 1.1 for eight in ten. About a quarter of those were measured as diffusivities, which we multiplied by our own heat capacities. For 19 oxide and nitride films the median was 0.8 too, but that range was 0.5 to 1.6, and it predicted the changes between one laboratory's films no better than assuming none. In–Zn and In–Ga–Zn oxides read 0.45 to 0.75, and no oxide of Hf or Zr could be checked. Other temperatures are nearly unchecked, and the cold values can be much lower still, as Si₃N₄'s was at 100 K.", "cautions": ["Some of these results are doubtful; see the notes after them."], "at_300_k_w_per_m_k": 0.798, "along_x_y_and_z_at_300_k_w_per_m_k": [0.764, 0.814, 0.816], "by_temperature_w_per_m_k": {"100 K": 0.471, "150 K": 0.608, "200 K": 0.696, "250 K": 0.756, "300 K": 0.798, "400 K": 0.848, "500 K": 0.876, "600 K": 0.892}, "notes_on_the_results": {"cautions": ["In this cell, some interpolated modes away from Γ are imaginary, and are left out."]}}, "dielectric_response": {"method": "Perturbation theory in r²SCAN+rVV10 by our DFT code, on a shifted 2×2×2 mesh, with the ions' part from the harmonic modes at Γ. One soft mode can dominate that part in a cell.", "known_error": "These weren't themselves checked against measurements. In 356 oxide cells both constants were a median 2% above those of a method in VASP, whose static constant erred by about 25% against measured oxides. That one was 1.6 to 1.8 times too high for five of nine films with much La or Zr, and only 0.4 to 0.6 of the four highest measured constants, those of Nb₂O₅, SrTa₂O₆, LaLuO₃ and a bismuth borate.", "electronic_dielectric_constant": 3.8, "static_dielectric_constant": 41.8, "mean_born_charges_e": {"Ga": 2.89, "O": -2.0, "Zn": 2.11}}, "run_times": ["r²SCAN+rVV10 relaxation, perturbation theory with a field and Allen–Feldman sums in our DFT code (101 atoms): 791 s on 16 vCPUs (AMD EPYC)."]}